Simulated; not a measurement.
{"material": "amorphous Si₈₂N₁₈ at 2.577 g/cm³", "family": "covalent amorphous films", "design": {"base": "Si", "second": "N", "second_percent": 18, "third": null, "third_percent": 0, "fourth": null, "fourth_percent": 0, "packing": 104}, "nominal_atomic_percent": {"N": 18.0, "Si": 82.0}, "method": "One cell of this glass, which learned potentials quenched from the melt and DFT then relaxed. One cell's values scatter about the glass's. Springs hindered gas molecules from forming while it was hot, and where there is Si they also hinder any O from bonding to C or H. The density is an input. So fast a quench leaves far more dangling bonds than a real film has, and the composition may really crystallise or unmix. VASP then calculated the cells in r²SCAN+rVV10 at one k-point, without spin. A cell counts as relaxed if no force is over 0.15 eV/Å. A learned potential proposes how the ions follow a strain or a field, and directions in which it slides are pinned. That can leave one cell's modulus a fifth too high. The moduli are Voigt's averages, an upper bound. Neighbours are counted within 0.4 Å of the sum of their covalent radii but not across four-membered rings, and their means are over the atoms other than hydrogen. The mean bond length averages each kind of bond's median, and leaves out bonds to hydrogen. The formation energy is from the elements' crystals and molecules, whose runs had their own cutoff and k-meshes, with no correction. The electrons' responses are plain r²SCAN's. The spectrum is of independent electrons on a finer mesh, with the empty bands raised by HSE06's shift. The index is at 633 nm, from ε∞ in a finite field, with that spectrum's dispersion. A defect's absorption can pull a cell's index below √ε∞.", "check_against_measurements": {"summary": "Against measurements on deposited films, at their measured densities, this method's mean error, and its root-mean-square error in a change, were: Young's modulus 15% high and 31% (9 cases, and 4 with no value); index 31% high and 76% (10 cases, and 7 with no value); dielectric constant κ 4% low and 23% (13 cases, and 1 with no value). Over amorphous materials of all sorts, they were 1% high and 2% for 50 bond lengths, and 1% high and 13% for 53 coordination numbers. The index did no better than predicting no change. No formation energy or thermal conductivity was compared.", "properties": {"Young's modulus": {"bar": "missed, with an error in a change of 31%, against a bar of 22% and 143% for predicting no change", "least_change_taken_as_resolved": "37%"}, "dielectric constant κ": {"bar": "missed, with an error in a change of 23%, against a bar of 15% and 40% for predicting no change", "least_change_taken_as_resolved": "27%"}, "mean bond length": {"bar": "missed, with an error in a change of 2.7% among films, against a bar of 2% and 22% for predicting no change", "least_change_taken_as_resolved": "4%"}, "mean coordination number": {"bar": "missed, with an error in a change of 13% (15% among films), against a bar of 10% and 69% for predicting no change", "least_change_taken_as_resolved": "17%"}}, "failed": {"refractive index": "an error in a change of 76%, against a bar of 3.5% and 18% for predicting no change"}}, "atoms_in_the_cell": {"N": 18, "Si": 82}, "density_g_per_cm3": 2.577, "youngs_modulus_gpa": 143.704, "mean_coordination": 3.82, "mean_bond_length_angstrom": 2.166, "formation_energy_ev_per_atom": -0.103, "pressure_gpa": 2.745, "bulk_modulus_gpa": 103.43, "shear_modulus_gpa": 56.646, "failures": [], "structure_from_the_learned_potential": {"cubic_cell_side_angstrom": 11.808, "positions_angstrom": {"N": [[10.816, 7.277, 4.837], [7.138, 2.883, 10.375], [6.651, 10.221, 8.738], [8.055, 7.234, 4.743], [9.942, 2.907, 9.997], [8.647, 9.522, 10.588], [8.509, 0.475, 9.244], [7.252, 0.199, 6.626], [0.579, 9.385, 5.523], [7.839, 9.189, 6.582], [5.164, 10.222, 6.418], [6.626, 9.589, 4.154], [9.581, 9.775, 4.564], [8.417, 2.494, 7.785], [8.596, 0.686, 4.286], [11.613, 8.992, 2.724], [2.558, 11.289, 6.568], [9.932, 0.123, 6.685]], "Si": [[9.857, 4.263, 4.85], [1.72, 6.898, 10.333], [1.716, 8.788, 8.883], [11.632, 10.151, 9.227], [6.743, 10.404, 7.062], [6.597, 9.731, 2.409], [7.104, 7.668, 1.41], [4.416, 5.206, 8.895], [2.074, 1.543, 1.863], [1.237, 3.072, 10.138], [2.43, 1.112, 9.469], [4.847, 1.174, 4.756], [0.926, 10.311, 2.515], [0.962, 2.227, 3.796], [1.434, 4.747, 6.772], [9.48, 6.426, 4.149], [5.059, 9.282, 4.949], [2.03, 2.717, 5.832], [5.111, 3.467, 7.524], [4.565, 10.652, 1.676], [0.113, 0.142, 4.043], [1.104, 8.122, 6.658], [9.616, 10.162, 0.217], [5.498, 6.451, 2.614], [0.049, 6.711, 0.122], [7.889, 11.307, 1.316], [11.234, 3.715, 3.016], [0.785, 5.095, 1.694], [8.561, 1.241, 2.612], [6.623, 6.194, 4.627], [3.569, 11.245, 11.346], [7.217, 4.453, 11.193], [5.482, 7.008, 7.932], [4.251, 11.68, 6.607], [11.427, 11.61, 7.469], [10.472, 6.378, 10.124], [2.12, 4.989, 9.013], [5.734, 8.858, 9.355], [6.138, 11.71, 11.582], [4.527, 1.419, 8.481], [2.425, 6.502, 5.541], [10.081, 2.583, 1.39], [8.053, 8.953, 4.908], [9.828, 11.478, 4.96], [11.32, 11.543, 11.104], [2.287, 5.968, 3.237], [10.754, 8.348, 1.322], [9.167, 6.672, 1.866], [10.912, 4.76, 6.919], [8.808, 7.997, 7.449], [7.279, 3.176, 2.658], [8.577, 0.793, 7.52], [8.209, 6.149, 10.077], [8.614, 4.437, 1.219], [4.235, 3.319, 5.375], [7.554, 3.872, 4.855], [1.451, 11.457, 0.591], [4.247, 0.946, 2.545], [10.946, 4.148, 9.239], [2.055, 3.447, 0.491], [7.594, 10.972, 9.941], [5.086, 5.497, 11.11], [7.394, 3.739, 7.146], [11.104, 8.888, 4.389], [11.036, 2.084, 11.088], [4.167, 4.574, 3.356], [3.641, 9.249, 10.205], [1.698, 10.684, 5.182], [4.752, 7.084, 5.749], [1.653, 0.848, 7.271], [10.828, 7.069, 6.608], [8.464, 2.242, 9.504], [9.834, 8.655, 9.416], [3.193, 9.751, 3.403], [7.333, 8.154, 10.939], [3.509, 7.661, 2.24], [4.304, 3.459, 11.745], [3.648, 7.356, 11.664], [5.659, 1.92, 10.521], [5.099, 2.984, 2.0], [7.135, 1.093, 5.127], [7.603, 6.039, 7.875]]}}, "structure_relaxed_by_dft": {"cubic_cell_side_angstrom": 11.808, "positions_angstrom": {"N": [[10.856, 7.312, 4.816], [7.114, 2.959, 10.267], [6.617, 10.165, 8.862], [8.089, 7.364, 4.646], [9.912, 2.913, 9.882], [8.671, 9.529, 10.638], [8.429, 0.483, 9.19], [7.256, 11.758, 6.587], [0.643, 9.393, 5.498], [7.804, 9.07, 6.675], [5.107, 10.169, 6.548], [6.78, 9.979, 4.307], [9.671, 9.818, 4.715], [8.318, 2.444, 7.668], [8.574, 0.573, 4.285], [11.516, 9.074, 2.709], [2.55, 11.385, 6.397], [9.928, 0.163, 6.709]], "Si": [[9.858, 4.308, 4.81], [1.704, 6.85, 10.312], [1.73, 8.776, 8.925], [11.655, 10.165, 9.151], [6.697, 10.256, 7.208], [6.693, 9.83, 2.452], [7.145, 7.704, 1.511], [4.44, 5.231, 8.92], [2.027, 1.55, 1.849], [1.19, 3.088, 10.116], [2.281, 1.082, 9.384], [4.96, 1.138, 4.767], [11.734, 10.742, 2.161], [0.958, 2.307, 3.776], [1.496, 4.778, 6.773], [9.522, 6.484, 4.106], [5.087, 9.284, 5.058], [2.098, 2.775, 5.763], [5.088, 3.469, 7.562], [4.547, 10.576, 1.934], [0.119, 0.23, 4.081], [1.17, 8.159, 6.664], [9.746, 10.273, 0.271], [5.469, 6.472, 2.564], [0.071, 6.695, 0.137], [7.902, 11.408, 1.27], [11.174, 3.716, 2.959], [0.8, 5.066, 1.695], [8.542, 1.276, 2.658], [6.659, 6.321, 4.55], [3.785, 11.029, 11.617], [7.234, 4.483, 11.163], [5.573, 6.981, 7.984], [4.249, 11.691, 6.614], [11.457, 11.623, 7.39], [10.531, 6.382, 10.098], [2.17, 4.955, 9.025], [5.742, 8.777, 9.476], [6.132, 0.056, 11.564], [4.437, 1.42, 8.505], [2.51, 6.536, 5.557], [10.043, 2.539, 1.349], [8.164, 9.025, 5.014], [9.902, 11.534, 5.008], [11.394, 11.578, 10.991], [2.303, 5.896, 3.277], [10.733, 8.318, 1.308], [9.178, 6.61, 1.831], [10.95, 4.79, 6.851], [8.839, 7.919, 7.509], [7.226, 3.159, 2.753], [8.495, 0.746, 7.449], [8.255, 6.174, 10.11], [8.541, 4.375, 1.24], [4.351, 3.304, 5.369], [7.537, 4.129, 4.805], [1.494, 11.453, 0.589], [4.157, 0.925, 2.623], [10.94, 4.157, 9.153], [2.033, 3.423, 0.459], [7.603, 10.987, 9.986], [5.102, 5.506, 11.143], [7.335, 3.724, 7.06], [11.162, 8.922, 4.393], [10.981, 2.076, 11.019], [4.213, 4.533, 3.338], [3.655, 9.193, 10.261], [1.732, 10.666, 5.031], [4.86, 7.077, 5.812], [1.638, 0.927, 7.151], [10.879, 7.098, 6.59], [8.419, 2.257, 9.401], [9.851, 8.671, 9.442], [3.312, 9.604, 3.583], [7.382, 8.169, 11.027], [3.435, 7.622, 2.271], [4.287, 3.483, 11.769], [3.599, 7.302, 11.689], [5.634, 2.008, 10.475], [5.094, 2.899, 1.994], [7.025, 0.078, 4.87], [7.663, 5.956, 7.897]]}}, "run_times": ["melt and quenches on learned NEPs in LAMMPS, and an anneal on PET-MAD-S 1.6, 6 runs (100 atoms): 3,034 to 4,625 s each on 4 vCPUs (AMD EPYC, Intel Xeon).", "r²SCAN+rVV10 relaxation in VASP, 6 runs (100 atoms): 512 to 1,360 s each on 16 vCPUs (AMD EPYC, Intel Xeon).", "r²SCAN response to a field in VASP, 3 runs (100 atoms): 1,506 to 3,460 s each on 16 vCPUs (AMD EPYC).", "r²SCAN+rVV10 force constants in VASP, 3 runs (100 atoms): 693 to 1,077 s each on 16 vCPUs (AMD EPYC).", "r²SCAN+rVV10 elastic constants in VASP, 6 runs (100 atoms): 683 to 1,356 s each on 16 vCPUs (AMD EPYC, Intel Xeon).", "HSE06 levels in VASP, 4 runs (100 atoms): 56 to 101 s each on 16 vCPUs (AMD EPYC, Intel Xeon).", "r²SCAN optical spectrum in VASP, 4 runs (100 atoms): 505 to 864 s each on 16 vCPUs (AMD EPYC, Intel Xeon).", "r²SCAN response to a field in VASP, with no result: 42 s on 16 vCPUs (Intel Xeon)."]}